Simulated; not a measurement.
{"formula": "CsI2Br", "space_group": "Pnma", "property": "large polarons", "method": {"name": "r²SCAN+rVV10, by Fröhlich's model and Feynman's solution of it, from the band masses, the Born charges and the vibrations at Γ, with the response to a field in r²SCAN", "program": "dft", "known_error": "In our tests on six simple semiconductors and halides, the electrons' coupling lay within 20% of the value that follows from measurements in five (listed by Devreese, arXiv:cond-mat/0004497) and was half of it in CuCl (whose measured phonon we took from memory), and holes, edges of d or f bands and compounds of Pb, Bi or Po weren't tested."}, "notes": ["Spin–orbit coupling is left out. Where an edge is made of the levels of I or Br, other than s levels, it can change that carrier's mass severalfold, and the other values change with the mass.", "Masses are in electron masses, at the polar phonons' energy from each band edge, and α is the Fröhlich coupling. The model leaves out short-range forces, which can trap a carrier whatever its α.", "Here k is in the reciprocal vectors of the cell that is given.", "The remaining notes are on the crystal's structure and ground state.", "The gap of a halide in r²SCAN+rVV10 is typically 25 to 35% too narrow, by our tests.", "With spin–orbit coupling a gap in r²SCAN+rVV10 is usually too narrow, so it needn't be nearer the real one than the gap without."], "caution": "Some of these results are doubtful; see the notes after them.", "values": {"electron_frohlich_coupling": 4.14, "electron_polaron_binding_meV": 54, "electron_polaron_mass_m_e": 3.9, "hole_frohlich_coupling": 8.22, "hole_polaron_binding_meV": null, "hole_polaron_mass_m_e": null, "mean_longitudinal_polar_phonon_meV": 12}, "structure": {"cell": {"a": 10.803, "b": 6.544, "c": 9.627}, "sites": [["Cs", "4c", 0.1642, 0.25, 0.0456], ["I", "4c", 0.1277, 0.25, 0.5476], ["I", "4c", 0.4254, 0.25, 0.7653], ["Br", "4c", 0.3365, 0.25, 0.3632]], "relaxed_in": "r²SCAN+rVV10", "starting_structure": "a calculated one from the Materials Project"}, "ground_state": {"method": "r²SCAN+rVV10", "program": "dft", "energy_above_hull_meV_per_atom": 0, "magnetic_order": "none"}, "notes_on_the_results": {"notes": ["ε∞ is 4.10 and ε₀ is 7.17, and 1/ε∞ − 1/ε₀, as a mean over directions, is 0.103. The longitudinal polar modes that screen most lie between 7 and 22 meV.", "Electrons, at the zone-boundary point k = (0, 0, 0.5): the conductivity mass is 1.3, and α uses ⟨√m⟩² = 1.4, over 2 bands. Summed over the polar modes, α is 4.14, and with a mean phonon of 12 meV the length √(ħ/2mω) is 15.0 Å. The polaron is bound by 54.2 meV, and its mass is 3.9. The bands' mixing, which is left out, would make the polaron heavier. By direction and band, the masses run from about 0.75 to 3.0 or more, so one mass stands for them only roughly.", "Holes, at a point near k = (0, 0.3, 0): the conductivity mass is 5.1, and α uses ⟨√m⟩² = 5.5. Summed over the polar modes, α is 8.22, and with a mean phonon of 12 meV the length √(ħ/2mω) is 7.5 Å. The polaron is bound by 126 meV, and its mass is 280. The polaron's binding and mass count as no value, since so strongly coupled a carrier may well trap itself and hop, which a large polaron's model doesn't describe."]}, "run_times": {"this_property": ["r²SCAN+rVV10 finite-difference Γ-point phonons with their ground state (16 atoms, 24 k-points): 2.3 min on 16 vCPUs (Intel Xeon).", "r²SCAN DFPT permittivity and Born charges with their ground state (16 atoms, 24 k-points, further k-points of its own for the field's response): 32 s on 16 vCPUs (Intel Xeon).", "r²SCAN+rVV10 single point with band energies, 5 runs (16 atoms, 16 k-points): from 5 s (bands at 10 k-points) to 33 s (bands at 98 k-points) on 16 vCPUs, summing to 67 s.", "r²SCAN+rVV10 single point with band energies, 2 runs (16 atoms, 16 k-points): 11 s (bands at 1 k-point) and 19 s (bands at 7 k-points) on 4 vCPUs (AMD EPYC).", "Together these used 65 vCPU-minutes."]}}